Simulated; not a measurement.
{"material": "amorphous SiO₂ on Ge", "family": "amorphous insulators on silicon, germanium and other cubic channels", "design": {"channel": "Ge", "host": "Si", "guest": null, "share": 0.2, "nitrogen": 0}, "what": "band alignment of amorphous SiO₂ and Ge(001), as the mean of 10 stacks", "method": "A stack is periodic, with two abrupt interfaces on Ge(001), and has no native oxide, interlayer, hydrogen or fixed charge. The insulator has just enough extra anions to take the electrons of the faces' cut bonds. The insulator was melted and quenched between the faces by the learned potential PET-MAD, with every mass set to 25 u, under restraints that keep the channel whole, its back bonds free of anions, the anions apart and the film unpolarised. Then r²SCAN relaxed it for up to about eight steps at one k-point, with the channel's inner planes held, and lined up the two sides by the potentials at their atoms. The insulator's edges are medians over 6 cells of the glass alone, which PET-MAD quenched and r²SCAN relaxed. They are from PBE0 with 1/ε∞ of exact exchange, in one snapshot of PET-MAD's zero-point and 300 K vibrations. The channel's edges are HSE06's at r²SCAN's lattice, with the valence edge raised as spin–orbit coupling raises r²SCAN's. The code is our DFT code, but for the channel's lattice and spin–orbit shift and the glass's ε∞, which are VASP's. The optical permittivity is from r²SCAN in VASP.", "check_against_measurements": {"summary": "This method failed its check, against internal photoemission from one group on 12 channels and photoemission from seven groups on silicon. Between channels, a change in the insulator's conduction edge over the channel's valence edge was 0.68 eV off (root mean square), where 0.5 was allowed and predicting no change gives 0.70. A change of insulator was 0.69 eV off for electrons, against 0.64, and 0.87 for holes, against 0.92. Without silica, both were about twice as far off as predicting no change. Against internal photoemission, the conduction edges of insulators other than silica lay 0.5 eV too low on silicon, on average, and 0.5 eV too high on germanium. Barriers for holes were 0.7 eV too high on average, and Al₂O₃'s and HfO₂'s on silicon 0.9 to 2.3 eV too high. Nine of the alloy channels weren't compared, SiGe among them. The channel's gap, which the barrier for electrons subtracts, is unchecked, as are the density, the permittivity and the bonds.", "properties": {}}, "caveats": ["The potential feels no long-range field, and it sets where the ions near the interface end up, and so the interface's dipole. Melting eight pairs again in r²SCAN moved their mean barriers by up to 0.7 eV, and the standard errors leave that out.", "A stack has a gap if r²SCAN gives it over 0.3 eV at its one k-point. The others are averaged in, and the mean is unsound if they are the majority.", "By our own rule, a cell is partly crystallised if its cations' strongest Bragg peak is over half a perfect crystal's. Glassy ones have 0.15 to 0.4 of it, and some lie between.", "The hybrid's gaps of these glasses can miss those of real films by about 2 eV either way. Silica's is 9.9 eV against a measured 8.9 (Afanas'ev and Stesmans, 2000)."], "percent_of_stacks_with_a_gap": 60.0, "channel_gap_ev": 0.618, "values": {"electron_barrier_ev": 4.384, "hole_barrier_ev": 4.828, "insulator_gap_ev": 9.83, "density_g_cm3": 2.308, "optical_permittivity": 2.179}, "standard_errors_of_sampling": {"electron_barrier_ev": 0.262, "hole_barrier_ev": 0.25, "insulator_gap_ev": 0.192, "density_g_cm3": 0.033, "optical_permittivity": 0.02}, "standard_deviation_between_stacks_ev": 0.71, "with_the_glass_edges_from": {"r2scan": {"electron_barrier_ev": 3.181, "hole_barrier_ev": 2.34}, "hse06": {"electron_barrier_ev": 3.411, "hole_barrier_ev": 3.23}, "dielectric_dependent_pbe0_at_rest": {"electron_barrier_ev": 4.502, "hole_barrier_ev": 5.085}}, "partly_crystallised_but_counted_with_the_rest": {"stacks": "0 of 10", "cells_of_the_glass": "0 of 6"}, "definitions": "The barrier for holes is the channel's valence edge less the insulator's, and that for electrons is the insulator's conduction edge less the channel's. By our own rule, the glass's valence edge passes over one filled level for every 20 anions, which in oxides usually puts it 0.2 to 0.7 eV under the highest, and with nitrogen can put it further. Its conduction edge passes over up to as many empty levels that are spread over fewer than ten atoms.", "run_times": ["r²SCAN and HSE06 on the channel's crystal in our DFT code (8 atoms): 44 s on 16 vCPUs (Intel Xeon).", "melt, quench and vibrations of the glass with PET-MAD, 6 runs (117 atoms): 2,438 to 2,602 s each on 4 vCPUs (AMD EPYC).", "r²SCAN relaxation of the glass in our DFT code, 6 runs (117 atoms): 114 to 294 s each on 16 vCPUs (AMD EPYC, Intel Xeon).", "levels of the glass in our DFT code, once with HSE06 and twice with dielectric-dependent PBE0, 6 runs (117 atoms): 205 to 374 s each on 16 vCPUs (AMD EPYC, Intel Xeon).", "melt and quench of the insulator on the channel with PET-MAD, 10 runs (245 atoms): 572 to 2,098 s each on 16 vCPUs (AMD EPYC, Intel Xeon).", "r²SCAN relaxation of the stack in our DFT code, 10 runs (245 atoms): 222 to 817 s each on 16 vCPUs (AMD EPYC, Intel Xeon)."]}